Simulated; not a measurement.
{"formula": "Ti6NiC4", "space_group": "Cmcm", "property": "electric field gradients and quadrupole couplings", "method": {"name": "r²SCAN", "program": "our DFT code", "known_error": "In our tests on 74 crystals, 83 quadrupole couplings of various elements lay typically 10% from the measured ones, and within 25% four times in five, though small ones can be far off."}, "notes": ["The gradients are for atoms at rest. Vzz is the tensor's principal value of largest size. A coupling is the size of eQVzz/h, for the isotope's tabulated quadrupole moment Q (Stone, IAEA, INDC(NDS)-0833, 2021). A site's number counts its element's sites in the structure's order.", "The gradient at Ni is less sure than the known error says. In our repeats of gradients over 0.3 × 10²¹ V/m² that passed our other checks, our DFT code's and VASP's sizes differed by over a quarter at 17 of 48 sites of Ni and 12 of 44 of Ir, against 4% of all others."], "caution": "Some of these results are doubtful; see the notes after them.", "structure": {"cell": {"a": 3.078, "b": 10.214, "c": 16.184}, "sites": [["Ti", "4a", 0, 0, 0], ["Ti", "4c", 0, 0.1625, 0.25], ["Ti", "8f", 0, 0.2753, 0.5782], ["Ti", "8f", 0, 0.4601, 0.1522], ["Ni", "4c", 0, 0.8394, 0.25], ["C", "8f", 0, 0.0909, 0.1233], ["C", "8f", 0, 0.3615, 0.0404]], "relaxed_in": "r²SCAN", "starting_structure": "a calculated one from the Alexandria database"}, "values": {"sites": {"Ti1": {"Vzz_1e21_V_per_m2": -0.89, "asymmetry": 0.89, "Vzz_axis": "along c", "isotope": "49Ti", "quadrupole_coupling_size_MHz": 5.31, "highest_NQR_line_MHz": 1.04}, "Ti2": {"Vzz_1e21_V_per_m2": -5.98, "asymmetry": 0.09, "Vzz_axis": "along c", "isotope": "49Ti", "quadrupole_coupling_size_MHz": 35.7, "highest_NQR_line_MHz": 7.64}, "Ti3": {"Vzz_1e21_V_per_m2": 2.81, "asymmetry": 0.06, "Vzz_axis": "towards a neighbouring C", "isotope": "49Ti", "quadrupole_coupling_size_MHz": 16.8, "highest_NQR_line_MHz": 3.6}, "Ti4": {"Vzz_1e21_V_per_m2": 0.6, "asymmetry": 0.13, "Vzz_axis": "at 30° to its shortest bond (to C)", "isotope": "49Ti", "quadrupole_coupling_size_MHz": 3.58, "highest_NQR_line_MHz": 0.765}, "Ni": {"Vzz_1e21_V_per_m2": -7.07, "asymmetry": 0.06, "isotope": "61Ni", "quadrupole_coupling_size_MHz": 27.7, "highest_NQR_line_MHz": 13.9}, "C1": {"Vzz_1e21_V_per_m2": 0.4, "asymmetry": 0.55}, "C2": {"Vzz_1e21_V_per_m2": -0.61, "asymmetry": 0.42}}}, "ground_state": {"method": "r²SCAN", "program": "our DFT code", "energy_above_hull_meV_per_atom": 18, "magnetic_order": "none"}, "notes_on_the_results": {"notes": ["At Ni, C1 and C2, a coarser mesh of k-points may change the gradient by up to a quarter, or by 0.04 × 10²¹ V/m² where it is small.", "Where the asymmetry is near 1, Vzz's sign and axis say little."]}, "run_times": {"this_property": ["Our DFT code, r²SCAN single point with electric field gradients, 2 runs (22 atoms): 14 s (441 k-points) and 34 s (768 k-points) on 16 vCPUs (AMD EPYC)."]}}